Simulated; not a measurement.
{"formula": "K2NaYF6", "space_group": "Fm-3m", "property": "electric field gradients and quadrupole couplings", "method": {"name": "r²SCAN", "program": "dft", "known_error": "In our tests on 74 crystals, 83 quadrupole couplings of various elements lay typically 10% from the measured ones, and within 25% four times in five, though small ones can be far off."}, "notes": ["The gradients are for atoms at rest. Vzz is the tensor's principal value of largest size.", "The remaining notes are on the crystal's structure and ground state.", "The gap of a halide in r²SCAN is typically 25 to 35% too narrow, by our tests."], "structure": {"cell": {"a": 8.727}, "sites": [["K", "8c", 0.25, 0.25, 0.25], ["Na", "4a", 0, 0, 0], ["Y", "4b", 0.5, 0.5, 0.5], ["F", "24e", 0.2536, 0, 0]], "relaxed_in": "r²SCAN", "starting_structure": "a calculated one from the Materials Project"}, "values": {"sites": {"K": {"Vzz_1e21_V_per_m2": 0.0}, "Na": {"Vzz_1e21_V_per_m2": 0.0}, "Y": {"Vzz_1e21_V_per_m2": 0.0}, "F": {"Vzz_1e21_V_per_m2": -0.4, "asymmetry": 0.0, "Vzz_axis": "along ⟨100⟩ (along its bonds to Na and Y)"}}}, "ground_state": {"method": "r²SCAN", "program": "dft", "energy_above_hull_meV_per_atom": 50, "magnetic_order": "none"}, "notes_on_the_results": {"notes": ["Among the atoms of F, Vzz lies along 3 different directions.", "By Löwdin's projections, F's p orbital along the axis of Vzz holds 1.89 electrons, and the two across it 1.91 each on average. These counts move charge from anions to cations, so they compare only between sites with like neighbours, and to about 0.03 electron. In our tests an imbalance of under 0.2 electron followed the gradient poorly."]}, "run_times": {"this_property": ["r²SCAN single point with electric field gradients (10 atoms, 6×6×6 k-mesh): 5 s on 4 vCPUs (AMD EPYC).", "r²SCAN single point (10 atoms, 6×6×6 k-mesh): 5 s on 4 vCPUs (AMD EPYC).", "Together these used 40 vCPU-seconds."]}}